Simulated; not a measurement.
{"formula": "Co4AuSe8", "space_group": "F-43m", "property": "plasma frequency and Fermi velocity", "method": {"name": "r²SCAN", "program": "The DFT code and BoltzTraP2 26.3.1", "known_error": "In our tests on 28 metals, its plasma frequencies missed the measured ones by 13% in the median and were mostly too high, most of all in the magnets Fe and FeSn, at 1.7 and 2.6 times the measured."}, "notes": ["BoltzTraP2 interpolated the bands from 195 irreducible k-points. The sums over the Fermi surface are at 300 K, without spin–orbit coupling. The plasma frequency is Drude's, unscreened. All electrons are taken to have one mean free path λ, which isn't calculated. Correlations that make electrons heavier are left out."], "values": {"plasma_frequency_eV": 2.55, "rms_fermi_velocity_1e5_m_per_s": 2.71, "resistivity_times_mean_free_path_1e-16_ohm_m2": 23.5}, "structure": {"cell": {"a": 10.058}, "sites": [["Co", "16e", 0.3782, 0.3782, 0.3782], ["Au", "4a", 0, 0, 0], ["Se", "16e", 0.1418, 0.1418, 0.1418], ["Se", "16e", 0.612, 0.612, 0.612]], "relaxed_in": "r²SCAN", "starting_structure": "a calculated one from the Alexandria database"}, "ground_state": {"method": "r²SCAN", "program": "dft", "energy_above_hull_meV_per_atom": 47, "magnetic_order": "none"}, "notes_on_the_results": {"notes": ["On their own k-mesh, these sums have 0.66 states per eV and atom at the Fermi level."]}, "run_times": {"this_property": ["r²SCAN single point with band energies, 2 runs (13 atoms, 6×6×6 k-mesh): 36 s (bands at 20 k-points) and 45 s (bands at 35 k-points) on 4 vCPUs (Intel Xeon).", "r²SCAN single point with band energies, 5 runs (13 atoms, 6×6×6 k-mesh): from 9 s (bands at 84 k-points) to 77 s (bands at 195 k-points) on 16 vCPUs, summing to 3.5 min.", "BoltzTraP2, band interpolation and Boltzmann transport, 4 runs (13 atoms, 5 bands): from 3 s (20 irreducible k-points) to 4 s (84 irreducible k-points) on 4 vCPUs (AMD EPYC), summing to 13 s.", "Together these used 63 vCPU-minutes."]}}